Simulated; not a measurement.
{"formula": "ZrTaB4", "space_group": "P6/mmm", "property": "electric field gradients and quadrupole couplings", "method": {"name": "r²SCAN", "program": "dft", "known_error": "In our tests on 74 crystals, 83 quadrupole couplings of various elements lay typically 10% from the measured ones, and within 25% four times in five, though small ones can be far off."}, "notes": ["The gradients are for atoms at rest. Vzz is the tensor's principal value of largest size. A coupling is the size of eQVzz/h, for the isotope's tabulated quadrupole moment Q (Stone, IAEA, INDC(NDS)-0833, 2021).", "Spin–orbit coupling is left out, which can move the gradients at and beside Ta. In our tests it moved some heavy elements' by next to nothing, and Bi's in Bi₂Se₃ by over half."], "caution": "Some of these results are doubtful; see the notes after them.", "values": {"sites": {"Zr": {"Vzz_1e21_V_per_m2": 4.83, "asymmetry": 0.0, "isotope": "91Zr", "quadrupole_coupling_size_MHz": 20.6, "highest_NQR_line_MHz": 6.17}, "Ta": {"Vzz_1e21_V_per_m2": 4.76, "asymmetry": 0.0, "isotope": "181Ta", "quadrupole_coupling_size_MHz": 365, "highest_NQR_line_MHz": 78.2}, "B": {"Vzz_1e21_V_per_m2": 0.01}}}, "structure": {"cell": {"a": 3.125, "c": 6.846}, "sites": [["Zr", "1a", 0, 0, 0], ["Ta", "1b", 0, 0, 0.5], ["B", "4h", "1/3", "2/3", 0.2601]], "relaxed_in": "r²SCAN", "starting_structure": "a calculated one from the Materials Project"}, "ground_state": {"method": "r²SCAN", "program": "dft", "energy_above_hull_meV_per_atom": 13, "magnetic_order": "none"}, "notes_on_the_results": {"notes": ["By Löwdin's projections, B's p orbital along the axis of Vzz holds 0.92 electrons, and the two across it 0.85 each on average. These counts move charge from anions to cations, so they compare only between sites with like neighbours, and to about 0.03 electron. In our tests an imbalance of under 0.2 electron followed the gradient poorly.", "At Zr and Ta, a coarser mesh of k-points may change the gradient by up to a quarter, or by 0.04 × 10²¹ V/m² where it is small.", "At B the asymmetry comes out as 0.00, with Vzz along c, and 11B's coupling and highest NQR line as 0.011 and 0.005 MHz. Only Vzz is given as a value, and it shows only that the gradient is near zero, since in a metal so small a one may be mostly the k-mesh's noise."]}, "run_times": {"this_property": ["r²SCAN single point with electric field gradients, 2 runs (6 atoms): 11 s (4,000 k-points) and 13 s (8,112 k-points) on 4 vCPUs (AMD EPYC).", "r²SCAN single point (6 atoms, 2,048 k-points): 8 s on 4 vCPUs (AMD EPYC).", "Together these used 2.1 vCPU-minutes."]}}